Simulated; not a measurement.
{"formula": "Li3DySb2", "space_group": "P-3m1", "property": "point defect", "of": {"defect": "interstitial Dy"}, "method": {"name": "HSE06 supercell at one k-point, with the atoms held where r²SCAN left them after a search in PBEsol, and corrected for its size, with the 4f electrons of Dy held in the core, as many as Dy³⁺ has", "program": "VASP 6.6.1, with our DFT code for the band gap and the permittivities, and pydefect 0.10.1 for the correction", "known_error": "This sort of defect wasn't checked systematically, but donors' levels deeper than 0.1 eV were 0.3 eV from measured ones on average, and anion vacancies' 0.5 eV; any level at which the 4f shell of Dy gains or loses an electron is missing, and so is any charge that needs one; those tests had no host whose gap r²SCAN closes."}, "notes": ["Charges from +3 to −1 were calculated, in a supercell of 54 atoms whose images lie 10.6 Å apart. There, at one mean-value k-point, away from Γ, VASP relaxed 13 defect structures with PBEsol, and then, with r²SCAN, the best at each charge that the defect held. A relaxation stops, often at its first step in the second functional, once it is predicted to gain under 4 meV more in the first or 8 meV in the second, and that gain is counted. One that runs out of steps may have up to 50 meV left. The size correction (after Kumagai and Oba) uses a static permittivity of 24 to 28 by axis, from our DFT code's perturbation theory with r²SCAN. That functional gives this crystal next to no gap, so the permittivity is a rough one, from a coarse k-mesh that avoids the points of high symmetry.", "The remaining notes are on the crystal's structure and ground state.", "Dy is calculated as trivalent, with its 4f electrons held in the core, so their moment and levels are left out. Its PAW file is pslibrary's, regenerated with an added f projector that was set by agreement with VASP.", "The ground state's values with spin–orbit coupling are our DFT code's without it, plus the changes that VASP finds in r²SCAN, since our DFT code can't add it with our PAW files that hold 4f electrons in the core."], "caution": "Some of these results are doubtful; see the notes after them.", "values": {"host_band_gap_eV": 0.12, "stable_charges": null, "transition_levels": [{"charges": "+2/+1", "above_valence_band_eV": null, "below_conduction_band_eV": null}, {"charges": "+1/0", "above_valence_band_eV": null, "below_conduction_band_eV": null}]}, "structure": {"cell": {"a": 4.527, "c": 7.172}, "sites": [["Li", "1a", 0, 0, 0], ["Li", "2d", "1/3", "2/3", 0.1475], ["Dy", "1b", 0, 0, 0.5], ["Sb", "2d", "1/3", "2/3", 0.7479]], "relaxed_in": "r²SCAN", "starting_structure": "a calculated one from the Materials Project"}, "ground_state": {"method": "r²SCAN", "program": "our DFT code", "energy_above_hull_meV_per_atom": 0, "magnetic_order_without_4f_moments": "none"}, "notes_on_the_results": {"notes": ["VASP then ran HSE06 on two of the defect's structures and on the perfect cell, with the atoms held. Those are the states that were stable in r²SCAN or might become so, and the hybrid hasn't tested any other charge. The valence-band top is the perfect cell's highest level, moved by r²SCAN's step from its k-point to the true top, and the gap of 0.1 eV is HSE06's by our DFT code. Spin–orbit coupling is left out, and may narrow that gap by up to a few tenths of an eV. The 4f electrons of Dy are held in the core, so any band edge, level or trapping that they would bring is left out.", "As the Fermi level rises through the gap, the defect's charge seems to go from +2 to +1, then 0. (+2/+1) isn't settled: at a charge of +1, a further electron may well be held like the one before it, but this method can't show by how much. (+1/0) isn't settled: at a charge of +1, a further electron may well be held like the one before it, but this method can't show by how much. It isn't known whether the defect can turn negative.", "Counting from the valence-band top, the study from r²SCAN's energies, in the same gap, has (+3/+2) shallow, about 0.059 eV from the conduction-band bottom by a hydrogen-like model; (+2/+1) shallow, about 0.026 eV from the conduction-band bottom by a hydrogen-like model; (+1/0) shallow, under 0.01 eV from the conduction-band bottom by a hydrogen-like model.", "At a charge of +2, with one unpaired electron and 56% of the atoms' spin on five Dy, it has 6 Li at 2.98 Å, 6 Sb at 3.14 to 3.26 Å and 2 Dy at 3.69 Å, and one Li atom has moved 3.8 Å away from it.", "Each charge's spin was chosen at a k-point that splits degenerate levels, and in PBEsol unless another came close there, so a higher one may be the true one. Only its likeliest places were calculated, so a lower one may have been missed. At a charge of +2 it has pushed one Li so far that it may have taken that atom's site, and left that atom as the interstitial. The two may then cost less apart. Only the nearest neighbours are listed, so longer bonds may be left out.", "In r²SCAN the crystal's bands meet or nearly do, so its step to the valence-band top is rough.", "The remaining notes are on the crystal's structure and ground state.", "The ground state's bands, in r²SCAN, touch or overlap only slightly, and that functional can close a real gap."]}, "run_times": {"this_property": ["Our DFT code, r²SCAN single point, 2 runs (6 atoms): 6 s (100 k-points) and 8 s (384 k-points) on 4 vCPUs (AMD EPYC).", "Our DFT code, HSE06 single point with band energies (6 atoms, 144 k-points, bands at 1 k-point): 38 s on 16 vCPUs (AMD EPYC).", "Our DFT code, r²SCAN single point with band energies (6 atoms, 196 k-points, bands at 4 k-points): 7 s on 4 vCPUs (AMD EPYC).", "Our DFT code, r²SCAN DFPT permittivity and Born charges with their ground state (6 atoms, 75 k-points): 1.8 min on 4 vCPUs (AMD EPYC).", "Our DFT code, r²SCAN DFPT Γ-point phonons with their ground state (6 atoms, 75 k-points): 4.2 min on 4 vCPUs (AMD EPYC).", "pydefect, finite-size charge corrections, 17 runs: 2 to 4 s each on 4 vCPUs, summing to 47 s.", "Its runs, timed or not, include those on the perfect crystal, and the semilocal search for the defect's structures."]}}